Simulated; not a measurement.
{"material": "amorphous Si₈₁B₁₉ oxynitride with 50% N", "nominal_atomic_percent": {"B": 7.53, "N": 30.19, "O": 30.19, "Si": 32.09}, "how_its_cells_were_made": "The learned potential PET-MAD-S 1.6 cooled 6 melts of about 99 atoms (starting temperature 4000 to 4400 K) at 110 to 120 K/ps, with its pressure corrected to DFT's, to 45% of their starting temperature, and then to 300 K in a few ps. VASP, in r²SCAN+rVV10 without spin, then relaxed each glass's atoms and volume at 0 K. Springs kept the hot anions from pairing. So fast a quench leaves more disorder than a real glass has, and the composition may really crystallise or unmix.", "caution": "Some of these results are doubtful; see the notes after them.", "cell": "Number 5 of 6. One cell's values scatter about the glass's.", "atoms_in_the_cell": {"B": 8, "N": 30, "O": 29, "Si": 31}, "structure": {"method": "A learned potential's quench, last relaxed in r²SCAN+rVV10 by our DFT code.", "cubic_cell_side_angstrom": 10.727, "positions_angstrom": {"B": [[8.63, 2.91, 5.68], [5.27, 1.38, 1.19], [4.63, 3.04, 8.1], [7.64, 0.73, 8.64], [2.53, 9.49, 4.33], [5.11, 1.69, 4.47], [1.58, 8.37, 10.36], [0.08, 6.29, 0.67]], "N": [[4.25, 9.81, 9.52], [5.3, 0.53, 4.98], [1.17, 6.07, 4.36], [4.72, 1.73, 8.77], [9.55, 2.01, 5.92], [6.02, 4.92, 2.32], [9.55, 5.48, 0.64], [4.08, 3.91, 9.08], [0.48, 0.91, 10.47], [1.67, 6.79, 6.62], [3.14, 4.41, 2.56], [0.33, 7.51, 10.62], [6.39, 0.75, 1.55], [9.85, 7.64, 5.5], [5.67, 5.49, 5.09], [5.19, 2.99, 0.94], [3.85, 8.87, 4.37], [4.05, 9.97, 7.07], [2.0, 8.26, 8.95], [3.95, 0.98, 0.68], [0.4, 4.34, 6.4], [2.23, 2.76, 10.33], [8.59, 1.26, 9.33], [6.7, 0.05, 7.9], [4.87, 2.99, 4.08], [8.05, 3.11, 1.53], [1.03, 5.86, 1.63], [1.37, 5.27, 8.87], [7.73, 3.82, 5.45], [0.65, 2.54, 8.0]], "O": [[9.91, 7.08, 2.93], [9.08, 0.55, 1.2], [9.52, 9.55, 9.87], [9.45, 4.64, 8.77], [1.36, 2.03, 5.12], [7.99, 6.19, 6.85], [3.12, 4.54, 5.68], [2.21, 9.25, 0.46], [10.3, 7.4, 8.13], [10.67, 3.21, 0.86], [2.43, 0.03, 3.88], [1.39, 8.88, 4.76], [8.51, 9.18, 3.61], [3.11, 5.63, 0.11], [4.5, 9.3, 1.64], [9.97, 4.42, 3.11], [8.42, 10.46, 5.76], [7.74, 6.47, 4.23], [6.2, 8.94, 5.88], [1.31, 1.7, 2.39], [3.29, 7.14, 2.32], [8.17, 1.15, 3.51], [7.15, 4.76, 10.35], [5.05, 3.32, 6.82], [8.42, 7.03, 9.68], [8.23, 8.65, 7.53], [10.52, 0.15, 3.99], [1.99, 0.22, 8.4], [5.79, 7.56, 3.06]], "Si": [[1.34, 1.51, 9.13], [1.06, 2.09, 0.85], [4.04, 2.38, 10.28], [0.84, 7.48, 5.28], [8.94, 7.7, 4.03], [9.51, 4.01, 1.6], [0.18, 5.76, 3.07], [4.8, 9.77, 5.51], [7.85, 1.37, 1.92], [7.32, 5.35, 5.63], [5.02, 0.1, 8.33], [9.05, 7.41, 6.96], [1.69, 5.25, 5.76], [4.62, 3.79, 2.51], [4.66, 4.1, 5.44], [8.6, 5.41, 9.98], [2.68, 4.53, 9.73], [4.34, 8.24, 2.84], [9.56, 0.4, 10.4], [1.15, 1.02, 3.85], [2.97, 9.6, 8.38], [0.19, 4.21, 8.13], [8.93, 10.68, 4.24], [3.75, 10.03, 0.42], [1.3, 6.89, 8.23], [6.68, 3.99, 1.0], [6.16, 6.08, 3.53], [9.71, 8.0, 9.7], [7.35, 9.73, 6.68], [2.72, 5.74, 1.71], [0.31, 2.59, 6.25]]}}, "density": {"method": "The volume that VASP's r²SCAN+rVV10 gave after the learned potential's quench.", "known_error": "It was 4% from the measured density (root mean square) in 45 oxide glasses and dense films.", "g_per_cm3": 2.48}, "thermal_conductivity": {"method": "Calculated by the harmonic theory of Allen and Feldman, in r²SCAN+rVV10 without spin, by our plane-wave PAW DFT code. That relaxed the cell's atoms again at its volume, to 0.003 eV/Å, and found its force constants by perturbation theory, at 500 eV and Γ. They were interpolated to 4×4×4 wavevectors, with the long-ranged forces of the Born charges. A mode's diffusivity sums its couplings to the others by the heat flux, and we gave that sum's delta function a Gaussian's standard deviation of 1.8 meV, which is four spacings of the lower half of the modes. The modes have Bose–Einstein statistics, and the structure is frozen at every temperature. Anharmonicity, the long free paths of sound waves, any electrons' heat and a film's interfaces are left out.", "known_error": "It usually reads low, and it failed its check on films. For about 55 bulk oxide glasses at room temperature, it gave a median 0.8 of the measured value, and 0.65 to 1.1 for eight in ten. About a quarter of those were measured as diffusivities, which we multiplied by our own heat capacities. For 19 oxide and nitride films the median was 0.8 too, but that range was 0.5 to 1.6, and it predicted the changes between one laboratory's films no better than assuming none. In–Zn and In–Ga–Zn oxides read 0.45 to 0.75, and no oxide of Hf or Zr could be checked. Other temperatures are nearly unchecked, and the cold values can be much lower still, as Si₃N₄'s was at 100 K.", "at_300_k_w_per_m_k": 1.02, "along_x_y_and_z_at_300_k_w_per_m_k": [0.94, 1.05, 1.06], "by_temperature_w_per_m_k": {"100 K": 0.417, "150 K": 0.636, "200 K": 0.8, "250 K": 0.923, "300 K": 1.02, "400 K": 1.14, "500 K": 1.22, "600 K": 1.27}}, "dielectric_response": {"method": "Perturbation theory in r²SCAN+rVV10 by our DFT code, on a shifted 2×2×2 mesh, with the ions' part from the harmonic modes at Γ. One soft mode can dominate that part in a cell.", "known_error": "These weren't themselves checked against measurements. In 356 oxide cells both constants were a median 2% above those of a method in VASP, whose static constant erred by about 25% against measured oxides. That one was 1.6 to 1.8 times too high for five of nine films with much La or Zr, and only 0.4 to 0.6 of the four highest measured constants, those of Nb₂O₅, SrTa₂O₆, LaLuO₃ and a bismuth borate.", "electronic_dielectric_constant": 2.95, "static_dielectric_constant": 5.61, "mean_born_charges_e": {"B": 1.89, "N": -2.1, "O": -1.84, "Si": 3.27}}, "notes_on_the_results": {"caution": ["In this cell, as last relaxed in r²SCAN+rVV10 by our DFT code, boron has only two neighbours within 2 Å at 3 of 8 sites. The learned potential's fast quench often leaves such atoms, which a real glass needn't have. In r²SCAN+rVV10, cells with them typically have a harmonic mode at 1,800 to 2,100 cm⁻¹, which cells without them lack."]}, "run_times": ["r²SCAN+rVV10 relaxation, perturbation theory with a field and Allen–Feldman sums in our DFT code (98 atoms): 380 s on 16 vCPUs (AMD EPYC)."]}